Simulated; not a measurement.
{"formula": "Ca2CoTiO6", "space_group": "P2_1/c", "property": "altermagnetism and spin splitting", "method": {"name": "r²SCAN+U (U = 2.3 eV on Co and 1.4 eV on Ti)", "program": "dft", "known_error": "Its classing of a given order agreed with a second analysis for all 137 antiferromagnets in our tests, so it is as sure as the calculated order and structure."}, "notes": ["The remaining notes are on the crystal's structure and ground state.", "In our tests on oxides, the gap in r²SCAN with a U missed measured ones by 0.5 eV on average, and was about as often too wide as too narrow.", "r²SCAN+U can choose the wrong magnetic order, or give one to a crystal that really has none."], "structure": {"cell": {"a": 5.293, "b": 5.324, "c": 9.16, "beta": 125.18}, "sites": [["Ca", "4e", 0.2424, 0.036, 0.7494], ["Co", "2a", 0, 0, 0], ["Ti", "2d", 0.5, 0, 0.5], ["O", "4e", 0.1721, 0.2181, 0.4645], ["O", "4e", 0.2468, 0.7096, 0.4644], ["O", "4e", 0.3132, 0.0124, 0.2449]], "relaxed_in": "r²SCAN+U (U = 2.3 eV on Co and 1.4 eV on Ti)", "starting_structure": "a calculated one from the Alexandria database"}, "values": {"is_altermagnet": false, "largest_spin_moment_within_a_sphere_μB": 0.96, "best_other_order_less_best_altermagnet_meV_per_magnetic_atom": -0.9}, "ground_state": {"method": "r²SCAN+U", "program": "dft", "energy_above_hull_meV_per_atom": 53, "magnetic_order": "antiferromagnetic"}, "notes_on_the_results": {"notes": ["In the calculated order, spins are opposed in 3/5 of the Co–Co pairs at 5.30 Å and in none at 5.32 Å. The real crystal's pattern can be another.", "It isn't an altermagnet, since a translation takes one spin's atoms to the other's, which makes the two spins' bands the same at every k-point. Of the orders that were searched, the best altermagnet lies 0.9 meV per Co higher. That compares the best order of each sort on the structure and k-points of the search's rougher runs, and so leaves out what each gains by relaxing."]}}